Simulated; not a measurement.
{"formula": "La2CdRhO6", "space_group": "P2_1/c", "property": "electric field gradients and quadrupole couplings", "method": {"name": "r²SCAN", "program": "dft", "known_error": "In our tests on 74 crystals, none a known magnet or with a U, 83 quadrupole couplings lay typically 10% from the measured ones, but small ones can be far off, and in four salts with nearly degenerate d orbitals Fe's Mössbauer splittings were mostly 1.6 to 3 times too large."}, "notes": ["The gradients are for atoms at rest. Vzz is the tensor's principal value of largest size. A coupling is the size of eQVzz/h, for the isotope's tabulated quadrupole moment Q (Stone, IAEA, INDC(NDS)-0833, 2021). A site's number counts its element's sites in the structure's order.", "The gradients are those of the magnetic state, whose order, uneven filling of the orbitals or slight distortion can give a site a gradient or an asymmetry that the structure's symmetry forbids. Where it makes a site's atoms differ, the largest is given. An NQR line leaves out the hyperfine field of that order, which would split it.", "The remaining notes are on the crystal's structure and ground state.", "r²SCAN can choose the wrong magnetic order, or give one to a crystal that really has none."], "caution": "The crystal's structure or ground state is in some doubt; see the notes after the results.", "structure": {"cell": {"a": 5.624, "b": 5.914, "c": 9.884, "beta": 124.53}, "sites": [["La", "4e", 0.2628, 0.0615, 0.7484], ["Cd", "2a", 0, 0, 0], ["Rh", "2d", 0.5, 0, 0.5], ["O", "4e", 0.154, 0.0432, 0.2626], ["O", "4e", 0.2601, 0.6794, 0.0506], ["O", "4e", 0.3879, 0.2173, 0.0614]], "relaxed_in": "r²SCAN", "starting_structure": "a calculated one from the Alexandria database"}, "values": {"sites": {"La": {"Vzz_1e21_V_per_m2": -13.2, "asymmetry": 0.42, "Vzz_axis": "at 73° to its shortest bond (to O)", "isotope": "139La", "quadrupole_coupling_size_MHz": 65.7, "highest_NQR_line_MHz": 13.8}, "Cd": {"Vzz_1e21_V_per_m2": -3.89, "asymmetry": 0.38}, "Rh": {"Vzz_1e21_V_per_m2": -17.4, "asymmetry": 0.14}, "O1": {"Vzz_1e21_V_per_m2": 9.53, "asymmetry": 0.17, "isotope": "17O", "quadrupole_coupling_size_MHz": 5.9, "highest_NQR_line_MHz": 1.76}, "O2": {"Vzz_1e21_V_per_m2": 8.48, "asymmetry": 0.41, "isotope": "17O", "quadrupole_coupling_size_MHz": 5.25, "highest_NQR_line_MHz": 1.53}, "O3": {"Vzz_1e21_V_per_m2": 8.38, "asymmetry": 0.45, "isotope": "17O", "quadrupole_coupling_size_MHz": 5.19, "highest_NQR_line_MHz": 1.5}}}, "ground_state": {"method": "r²SCAN", "program": "dft", "energy_above_hull_meV_per_atom": 9, "magnetic_order": "ferromagnetic"}, "notes_on_the_results": {"notes": ["The remaining notes are on the crystal's structure and ground state.", "Without a U, the gap in r²SCAN of a compound with moments on an open d shell can be several times too narrow.", "The ground state leaves out spin–orbit coupling, which is strong on Rh, and can change or remove the moments, and with them the order and any gap."]}, "run_times": {"this_property": ["r²SCAN single point with electric field gradients (20 atoms, 160 k-points, spin-polarised): 65 s on 16 vCPUs (Intel Xeon)."]}}